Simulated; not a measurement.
{"formula": "Mg4Ni2Ga3", "space_group": "C2/m", "property": "plasma frequency and Fermi velocity", "method": {"name": "r²SCAN", "program": "The DFT code and BoltzTraP2 26.3.1", "known_error": "In our tests on 28 metals, its plasma frequencies missed the measured ones by 13% in the median and were mostly too high, most of all in the magnets Fe and FeSn, at 1.7 and 2.6 times the measured."}, "notes": ["BoltzTraP2 interpolated the bands from 1016 irreducible k-points. The sums over the Fermi surface are at 300 K, without spin–orbit coupling. The plasma frequency is Drude's, unscreened. All electrons are taken to have one mean free path λ, which isn't calculated. Correlations that make electrons heavier are left out."], "values": {"plasma_frequency_eV": 4.8, "rms_fermi_velocity_1e5_m_per_s": 7.09, "resistivity_times_mean_free_path_1e-16_ohm_m2": 15.9, "lowest_plasma_frequency_eV": 3.94, "highest_plasma_frequency_eV": 5.52, "resistivity_times_mean_free_path_along_best_axis_1e-16_ohm_m2": 13.0, "resistivity_times_mean_free_path_along_worst_axis_1e-16_ohm_m2": 21.3}, "structure": {"cell": {"a": 13.493, "b": 4.089, "c": 5.456, "beta": 97.7}, "sites": [["Mg", "4i", 0.2204, 0, 0.1908], ["Mg", "4i", 0.4144, 0, 0.6298], ["Ni", "4i", 0.4105, 0, 0.1042], ["Ga", "2a", 0, 0, 0], ["Ga", "4i", 0.1348, 0, 0.6892]], "relaxed_in": "r²SCAN", "starting_structure": "a calculated one from the Alexandria database"}, "ground_state": {"method": "r²SCAN", "program": "dft", "energy_above_hull_meV_per_atom": 48, "magnetic_order": "none"}, "notes_on_the_results": {"notes": ["The plasma frequency is 5.52 eV along b, 4.81 at 30° from [101] and 3.94 at 16° from [10−1], with a root mean square of 4.80. On their own k-mesh, these sums have 0.29 states per eV and atom at the Fermi level.", "The resistivity times λ is 13.0 × 10⁻¹⁶ Ω m² along b, 15.4 at 31° from [101] and 21.3 at 15° from [10−1], with a harmonic mean of 15.9."]}, "run_times": {"this_property": ["r²SCAN single point with band energies, 5 runs (9 atoms, 320 k-points): from 10 s (bands at 148 k-points) to 20 s (bands at 320 k-points) on 16 vCPUs (AMD EPYC), summing to 77 s.", "BoltzTraP2, band interpolation and Boltzmann transport, 3 runs (9 atoms, 6 bands): from 10 s (148 irreducible k-points) to 17 s (1,016 irreducible k-points) on 4 vCPUs (AMD EPYC), summing to 40 s.", "Together these used 23 vCPU-minutes."]}}